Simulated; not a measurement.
{"formula": "Y6AuS5", "space_group": "C2/m", "property": "electric field gradients and quadrupole couplings", "method": {"name": "r²SCAN", "program": "dft", "known_error": "In our tests on 74 crystals, 83 quadrupole couplings of various elements lay typically 10% from the measured ones, and within 25% four times in five, though small ones can be far off."}, "notes": ["Spin–orbit coupling is left out, which can move the gradients at and beside Au. In our tests it moved some heavy elements' by next to nothing, and Bi's in Bi₂Se₃ by over half."], "caution": "Some of these results are doubtful; see the notes after them.", "values": {"sites": null}, "structure": {"cell": {"a": 6.866, "b": 11.893, "c": 6.857, "beta": 109.41}, "sites": [["Y", "4i", 0.2534, 0, 0.7479], ["Y", "8j", 0.2484, 0.3311, 0.7494], ["Au", "2a", 0, 0, 0], ["S", "2d", 0, 0.5, 0.5], ["S", "4g", 0, 0.3343, 0], ["S", "4h", 0, 0.1683, 0.5]], "relaxed_in": "r²SCAN", "starting_structure": "a calculated one from the Alexandria database"}, "ground_state": {"method": "r²SCAN", "program": "dft", "energy_above_hull_meV_per_atom": 0, "magnetic_order": "none"}, "notes_on_the_results": {"notes": ["The gradients are for atoms at rest. Vzz is the tensor's principal value of largest size, in 10²¹ V/m², and η its asymmetry. C_Q is the size of eQVzz/h, for ¹⁹⁷Au, which has spin 3/2 and Q = +547 mb (Stone, IAEA, INDC(NDS)-0833, 2021). A site's number counts its element's sites in the structure's order. None is given as a value, since a gradient at Au didn't settle.", "The gradient at Au didn't settle, since its Vzz of about +1.66 changes by 0.92 on a coarser mesh of k-points.", "Vzz at other sites: Y1 −4.99, Y2 −5.03, S1 −1.68, S2 +1.12, S3 −0.93.", "At another element's site that isn't called unsure, a coarser mesh of k-points may change the gradient by up to a quarter, or by 0.04 × 10²¹ V/m² where it is small."]}, "run_times": {"this_property": ["r²SCAN single point with electric field gradients, 2 runs (12 atoms, 800 eV cutoff): 21 s (7×7×7 k-mesh) and 45 s (768 k-points) on 16 vCPUs (AMD EPYC)."]}}